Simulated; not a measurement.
{"formula": "NbCo2B", "space_group": "P2_1/c", "property": "plasma frequency and Fermi velocity", "method": {"name": "r²SCAN", "program": "The DFT code and BoltzTraP2 26.3.1", "known_error": "In our tests on 28 metals, its plasma frequencies missed the measured ones by 13% in the median and were mostly too high, most of all in the magnets Fe and FeSn, at 1.7 and 2.6 times the measured."}, "notes": ["BoltzTraP2 interpolated the bands from 991 irreducible k-points. The sums over the Fermi surface are at 300 K, without spin–orbit coupling, averaged over magnetic domains. The plasma frequency is Drude's, unscreened. All electrons are taken to have one mean free path λ, which isn't calculated. Correlations that make electrons heavier are left out.", "These are the figures of the magnetic order that is given, and can change much with that order.", "The remaining notes are on the crystal's structure and ground state.", "r²SCAN puts the magnetic metals Cr, Fe and Co too low in energy beside many of their compounds, so one that has been made can seem unstable, most of all where that element is among its competing phases.", "r²SCAN can give a metal moments that are too large, or that the real one lacks, and can choose the wrong order."], "structure": {"cell": {"a": 4.594, "b": 6.401, "c": 6.249, "beta": 110.29}, "sites": [["Nb", "4e", 0.1176, 0.2332, 0.0288], ["Co", "4e", 0.2845, 0.5565, 0.8466], ["Co", "4e", 0.3052, 0.5556, 0.3008], ["B", "4e", 0.4481, 0.7236, 0.6136]], "relaxed_in": "r²SCAN", "starting_structure": "a calculated one from the Materials Cloud three-dimensional crystals database, as copied in the data set Massive Atomic Diversity"}, "values": {"plasma_frequency_eV": 1.25, "rms_fermi_velocity_1e5_m_per_s": 1.19, "resistivity_times_mean_free_path_1e-16_ohm_m2": 41.1, "lowest_plasma_frequency_eV": 1.17, "highest_plasma_frequency_eV": 1.31, "resistivity_times_mean_free_path_along_best_axis_1e-16_ohm_m2": 37.3, "resistivity_times_mean_free_path_along_worst_axis_1e-16_ohm_m2": 47.3}, "ground_state": {"method": "r²SCAN", "program": "dft", "energy_above_hull_meV_per_atom": 47, "magnetic_order": "antiferromagnetic"}, "notes_on_the_results": {"notes": ["The plasma frequency is 1.31 eV along b, 1.25 at 10° from a and 1.17 at 10° from the normal to the ab plane, with a root mean square of 1.25. On their own k-mesh, these sums have 0.45 states per eV and atom at the Fermi level.", "The resistivity times λ is 37.3 × 10⁻¹⁶ Ω m² along b, 40.0 at 10° from a and 47.3 at 10° from the normal to the ab plane, with a harmonic mean of 41.1."]}, "run_times": {"this_property": ["r²SCAN single point with band energies, 12 runs (32 atoms, 288 k-points, spin-polarised): from 2.4 min (bands at 122 k-points) to 4.1 min (bands at 198 k-points) on 16 vCPUs (AMD EPYC), summing to 41 min.", "BoltzTraP2, band interpolation and Boltzmann transport, 3 runs (32 atoms, 24 bands): from 5 s (122 irreducible k-points) to 9 s (991 irreducible k-points) on 4 vCPUs (AMD EPYC), summing to 20 s.", "Together these used 11 vCPU-hours."]}}